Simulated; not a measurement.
{"formula": "La2CoCuAu", "space_group": "Cmcm", "property": "relaxed structure and formation energy", "method": {"name": "r²SCAN", "program": "our DFT code", "known_error": "On magnetic metals in our tests, it missed measured formation enthalpies by 0.08 eV per atom and volumes by 2% on average. Its competing phases and elements may have used any of our builds. Put on one zero, their energies agreed within 0.13 meV per atom in nine of ten, but about one magnetic run in fifty ended in another state."}, "notes": ["A learned potential took the relaxation's first steps, and DFT finished it. No distortion of lower symmetry was looked for, except any that an order of spins or orbitals brings, so the crystal may be unstable against one.", "The values with spin–orbit coupling rest on a further run, with no atom moved and the spins started along c. All the others leave it out. In our tests on six compounds, our DFT code and VASP differed by 0.01 eV per atom on average in the coupling's effect on the formation energy.", "The hull is built from a list of measured and predicted phases of these elements, in the same method. Most of those were relaxed by a learned potential and then loosely by DFT, which in a few left the potential's cell as it was.", "In our tests the cohesive energies of 22 transition metals missed by 0.4 eV per atom on average, and a compound carries its elements' errors in proportion.", "The states at the Fermi level are averaged over about 0.1 eV.", "The formation energy is relative to double hcp La, ferromagnetic fcc Co (lower in r²SCAN than its usual form), fcc Cu and fcc Au.", "Our list of phases has no other structure of this formula, so none was compared.", "r²SCAN puts the magnetic metals Cr, Fe and Co too low in energy beside many of their compounds, so one that has been made can seem unstable, most of all where that element is among its competing phases. In our tests, the formation energies of CoSb, Co₂P, Zr₂Co, HfCo₂, FeGe, FeSi and Cr₃Si lay about 0.1 to 0.2 eV per atom above measured ones, but those of Pt's alloys with Cr or Fe (CrPt₃, FePt, FePt₃ and Fe₃Pt) lay about as far below.", "r²SCAN can give a metal moments that are too large, or that the real one lacks, and can choose the wrong order."], "caution": "Some of these results are doubtful; see the notes after them.", "structure": {"cell": {"a": 7.989, "b": 13.891, "c": 4.357}, "sites": [["La", "8g", 0.2436, 0.119, 0.25], ["Co", "4c", 0, 0.9707, 0.25], ["Cu", "4c", 0, 0.797, 0.25], ["Au", "4c", 0, 0.3128, 0.25]], "relaxed_in": "r²SCAN", "before_relaxation": {"source": "a calculated one from the Alexandria database", "space_group": "P2_1/m", "cell": {"a": 7.294, "b": 4.51, "c": 7.724, "beta": 113.51}, "sites": [["La", "2e", 0.1753, 0.25, 0.3665], ["La", "2e", 0.2725, 0.25, 0.9286], ["Co", "2e", 0.9475, 0.25, 0.952], ["Cu", "2e", 0.5896, 0.25, 0.7307], ["Au", "2e", 0.6423, 0.25, 0.3355]]}}, "values": {"formation_energy_eV_per_atom": -0.35, "energy_above_hull_meV_per_atom": 83, "cohesive_energy_eV_per_atom": 4.33, "band_gap_eV": 0.0, "states_at_fermi_level_per_eV_per_atom": 0.81, "unenhanced_sommerfeld_coefficient_mJ_per_K2_per_mol_of_atoms": 1.92, "density_g_per_cm3": 8.2, "volume_Å3_per_atom": 24.18, "magnetic_order": "ferromagnetic", "kind_of_order_is_decided_in_this_method": false, "net_moment_μB_per_formula_unit": 1.04, "formation_energy_with_spin_orbit_eV_per_atom": -0.36, "band_gap_with_spin_orbit_eV": 0.0, "states_at_fermi_level_with_spin_orbit_per_eV_per_atom": 0.8, "dimensions_of_bonding": 3, "is_polar": false, "nearest_neighbours_Å": {"Co–Co": 2.33, "Co–Cu": 2.41, "Cu–Au": 2.66, "La–Co": 2.83}, "neighbours": {"La": "3 Co (1 at 2.83 and 2 at 3.18 Å), 3 Au (2 at 3.14 and 1 at 3.32 Å), 3 Cu (2 at 3.15 and 1 at 3.21 Å) and 3 La (1 at 3.89 and 2 at 3.96 Å)", "Co": "2 Co at 2.33 Å, 1 Cu at 2.41 Å and 6 La (2 at 2.83 and 4 at 3.18 Å)", "Cu": "1 Co at 2.41 Å, 2 Au at 2.66 Å and 6 La (4 at 3.15 and 2 at 3.21 Å)", "Au": "2 Cu at 2.66 Å (110° apart) and 6 La (4 at 3.14 and 2 at 3.32 Å)"}, "lowest_mixture_of_other_formulas": [{"formula": "LaAu", "space_group": "Cmcm", "share_of_atoms": 0.4, "formation_energy_eV_per_atom": -0.9, "structure_is_from": "the Materials Project"}, {"formula": "LaCu2", "space_group": "P6/mmm", "share_of_atoms": 0.3, "formation_energy_eV_per_atom": -0.195, "structure_is_from": "the Materials Project"}, {"formula": "LaCo3", "space_group": "R-3m", "share_of_atoms": 0.2, "formation_energy_eV_per_atom": -0.036, "structure_is_from": "Alexandria"}, {"formula": "LaCo", "space_group": "P6_3/mmc", "share_of_atoms": 0.1, "formation_energy_eV_per_atom": -0.07, "structure_is_from": "our own calculations"}], "energy_above_that_mixture_meV_per_atom": 83}, "notes_on_the_results": {"notes": ["The crystal's relaxation moved far from the starting structure.", "The crystal's relaxation began in space group P2_1/m with 10 atoms in the primitive cell, and ended within 0.03 Å of the higher symmetry of space group Cmcm.", "The magnetic order is undecided, since the lowest states are too close to rank with confidence."]}, "run_times": {"relaxation_and_ground_state": ["The learned potential PET-OMat, first guess at the structure, which DFT may not use (10 atoms): 8 s on 4 vCPUs (AMD EPYC).", "Our DFT code, r²SCAN single point, 2 runs (10 atoms): 22 s (48 k-points, spin-polarised) and 26 s (180 k-points, light settings) on 4 vCPUs (AMD EPYC).", "Our DFT code, r²SCAN single point, 14 runs (spin-polarised): from 9 s (10 atoms, 200 k-points, light settings) to 60 s (20 atoms, 120 k-points, light settings) on 16 vCPUs (AMD EPYC), summing to 6.6 min.", "Our DFT code, r²SCAN relaxation, 5 runs (spin-polarised): from 28 s (10 atoms, 150 k-points, 6 steps) to 77 s (10 atoms, 396 k-points, 5 steps) on 16 vCPUs (AMD EPYC), summing to 4.4 min.", "Our DFT code, r²SCAN single point, 3 runs (spin-polarised, light settings): from 54 s (20 atoms, 100 k-points) to 74 s (10 atoms, 180 k-points) on 16 vCPUs (AMD EPYC), summing to 3.1 min.", "Our DFT code, r²SCAN single point with band energies (10 atoms, 384 k-points, bands at 276 k-points, spin-polarised): 48 s on 16 vCPUs (AMD EPYC).", "Our DFT code, r²SCAN single point with density of states (10 atoms, 105 k-points, 840-point k-mesh for the density of states, spin-polarised): 37 s on 16 vCPUs (AMD EPYC).", "Our DFT code, r²SCAN+SOC single point with density of states (10 atoms, 105 k-points, 840-point k-mesh for the density of states): 2.4 min on 16 vCPUs (AMD EPYC).", "Together these used 4.8 vCPU-hours."]}}